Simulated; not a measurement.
{"formula": "KGaPaCl6", "space_group": "P-31c", "property": "magnetic ground state among collinear orders", "method": {"name": "r²SCAN+rVV10", "program": "dft", "known_error": "On compounds of Ce, Yb and the actinides in our tests, it told rightly whether a magnet has a net moment or is an antiferromagnet in 29 of 41, and gave moments to 30 of 43 that have no magnetic order. Its competing phases and elements may have used any of our builds. Put on one zero, their energies agreed within 0.13 meV per atom in nine of ten, but about one magnetic run in fifty ended in another state."}, "notes": ["The moments are spins alone, and a site's is that within a sphere whose radius is about 0.4 of its atom's shortest bond.", "The values with spin–orbit coupling rest on a further run, with no atom moved and the spins started along c. All the others leave it out.", "Few compounds of Pa have been made, so a missing competing phase is likelier than usual.", "A partly filled 5f shell has several states in r²SCAN, and a calculation can end in one that is up to 0.1 eV per atom above the lowest, with another gap and another ranking of the magnetic orders.", "The moments on protactinium are the spins alone, without the orbital moment, which opposes the spin and is usually as large or larger. The real moments on protactinium, and their order, may be quite different, or they may vanish.", "This is the lowest state found from 12 collinear starts.", "r²SCAN puts the filled 5f levels of protactinium too high and the empty ones too low, so the real gap may be much wider than r²SCAN's, as it was by 1.5 to 2 eV in our tests of three dioxides.", "With spin–orbit coupling a gap in r²SCAN+rVV10 is usually too narrow, so it needn't be nearer the real one than the gap without."], "caution": "Some of these results are doubtful; see the notes after them.", "values": {"magnetic_order": "ferromagnetic", "kind_of_order_is_decided_in_this_method": false, "net_moment_μB_per_formula_unit": 1.0, "magnetisation_T": 0.04, "site_moments_μB": {"Pa": 0.93}, "with_spin_orbit": {"sizes_of_spin_moments_μB": {"Pa": 0.86}, "net_spin_moment_μB_per_formula_unit": 0.93}, "without_it_on_the_same_k_points": {"sizes_of_spin_moments_μB": {"Pa": 0.93}, "net_spin_moment_μB_per_formula_unit": 1.0}}, "structure": {"cell": {"a": 7.43, "c": 12.184}, "sites": [["K", "2b", 0, 0, 0], ["Ga", "2c", "1/3", "2/3", 0.25], ["Pa", "2d", "2/3", "1/3", 0.25], ["Cl", "12i", 0.0322, 0.3764, 0.6282]], "relaxed_in": "r²SCAN+rVV10", "starting_structure": "a calculated one from the Alexandria database"}, "ground_state": {"method": "r²SCAN+rVV10", "program": "dft", "energy_above_hull_meV_per_atom": 70}, "notes_on_the_results": {"notes": ["The magnetic order is undecided, since the lowest states are too close to rank with confidence. One of them has opposed spins and no net moment, and the values are for another. The spins lie 7.4 Å or more apart and hardly couple, so they would be paramagnetic at all but the lowest temperatures."]}}